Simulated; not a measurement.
{"formula": "PrNdZn2Sb2O2", "space_group": "P4mm", "property": "effective masses", "method": {"name": "r²SCAN without spin–orbit coupling or phonons, as the bare bands' conductivity masses, averaged over each edge's carriers at 300 K", "program": "Our DFT code and BoltzTraP2 26.3.1", "known_error": "We have no test with 4f electrons in the core, and in our tests on two lead chalcogenides, of whose gaps spin–orbit coupling takes much, masses without it were about four times the measured ones or more."}, "notes": ["A carrier's mass is the harmonic mean over directions.", "The distance to the next band is the least at one k-point, among the states within 0.1 eV of the edge.", "Real 4f levels, which are left out, can lie within the gap, and then take the place of a band edge.", "The remaining notes are on the crystal's structure and ground state.", "Pr and Nd are calculated as trivalent, with their 4f electrons held in the core, so those moments and levels are left out. Their PAW files are pslibrary's, regenerated with an added f projector that was set by agreement with VASP.", "Pr's filled 4f level can really lie above the anions' bands, and narrow the gap greatly.", "The ground state's band edges weren't searched for again with spin–orbit coupling, so its gap with that may be too wide. The ground state's two gaps alone don't show whether spin–orbit coupling has inverted the bands.", "With spin–orbit coupling a gap in r²SCAN is usually too narrow, unless the bands are inverted, so it needn't be nearer the real one than the gap without.", "The ground state's values with spin–orbit coupling are our DFT code's without it, plus the changes that VASP finds in r²SCAN, since our DFT code can't add it with our PAW files that hold 4f electrons in the core."], "caution": "Some of these results are doubtful; see the notes after them.", "structure": {"cell": {"a": 4.185, "c": 9.591}, "sites": [["Pr", "1a", 0, 0, 0], ["Nd", "1b", 0.5, 0.5, 0.236], ["Zn", "2c", 0.5, 0, 0.6184], ["Sb", "1a", 0, 0, 0.4387], ["Sb", "1b", 0.5, 0.5, 0.7986], ["O", "2c", 0.5, 0, 0.1205]], "relaxed_in": "r²SCAN", "starting_structure": "a calculated one from the Open Quantum Materials Database"}, "values": {"electron_mass_mₑ": 0.19, "electron_masses_by_direction_mₑ": {"in the ab plane": 0.13, "along c": 2.1}, "electron_density_of_states_mass_mₑ": 0.31, "effective_density_of_conduction_states_at_300_K_per_cm3": 4.4e+18, "conduction_bottom_at": "Γ", "distance_to_the_next_conduction_band_eV": 1.0, "hole_mass_mₑ": 0.35, "hole_masses_by_direction_mₑ": {"in the ab plane": 0.25, "along c": 2.1}, "hole_density_of_states_mass_mₑ": 2.6, "effective_density_of_valence_states_at_300_K_per_cm3": 1.1e+20, "valence_top_at": "Γ", "distance_to_the_next_valence_band_eV": 0.0}, "ground_state": {"method": "r²SCAN", "program": "our DFT code", "energy_above_hull_meV_per_atom": 0, "magnetic_order_without_4f_moments": "none"}, "notes_on_the_results": {"notes": ["Spin–orbit coupling, which is left out, takes much of r²SCAN's gap, so the real masses may be far from these, and even several times lighter.", "Two bands meet at the valence top, to within 5 meV.", "Spin–orbit coupling, which is left out, may take much of so narrow a gap or invert it, which would make these masses false.", "The remaining notes are on the crystal's structure and ground state.", "Without spin–orbit coupling, a narrow gap in r²SCAN of a compound of Sb, Te, Hg or Tl can be too wide as well as too narrow."]}, "run_times": {"this_property": ["Our DFT code, r²SCAN single point with band energies, 3 runs (8 atoms, 128 k-points): from 8 s (bands at 1 k-point) to 26 s (bands at 130 k-points) on 4 vCPUs (Intel Xeon), summing to 50 s.", "Our DFT code, r²SCAN single point with band energies, 4 runs (8 atoms, 128 k-points): from 12 s (bands at 247 k-points) to 21 s (bands at 320 k-points) on 16 vCPUs (Intel Xeon), summing to 60 s.", "BoltzTraP2, band interpolation and Boltzmann transport (8 atoms, 4 bands, 636 irreducible k-points): 18 s on 4 vCPUs (AMD EPYC).", "Together these used 21 vCPU-minutes."]}}